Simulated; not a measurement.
{"formula": "K2IrTe3O12", "space_group": "C2/m", "property": "refractive index and optical absorption", "method": {"name": "r²SCAN by independent particles, moved to HSE06's gap, without excitons, local fields, phonons or spin–orbit coupling", "program": "dft", "known_error": "We have no test on magnets, and in our tests on 54 other crystals with direct gaps over 1.2 eV, it missed the refractive index measured below the gap by 3% on average."}, "notes": ["Spin–orbit coupling, which is left out, may change the gap and this spectrum.", "The onsets share the error of HSE06's gap. In our one test on a magnet of a 4d or 5d metal HSE06's gap was about 2 eV wider than the measured one, and in 44 magnetic insulators of 3d metals it missed by 0.7 eV on average.", "The remaining notes are on the crystal's structure and ground state.", "The magnetic orders were compared without spin–orbit coupling, which is strong on Ir, and can change which is lowest.", "r²SCAN can choose the wrong magnetic order, or give one to a crystal that really has none."], "caution": "Some of these results are doubtful; see the notes after them.", "values": {"refractive_index_at_long_wavelengths": 2.06, "electronic_permittivity": 4.24, "refractive_index_at_589_nm": 2.22, "refractive_index_at_589_nm_by_polarisation": {"nearly perpendicular to the ab plane": 2.01, "along b": 2.22, "at 9° from a": 2.41}, "birefringence_at_long_wavelengths": 0.21, "birefringence_at_589_nm": 0.404, "abbe_number": null, "onset_of_direct_absorption_at_1_per_μm_eV": 1.93, "onset_above_band_gap_eV": 0.23, "onset_of_direct_absorption_at_10_per_μm_eV": 2.37, "direct_absorption_at_589_nm_per_μm": 2.7, "efficiency_of_an_ideal_solar_cell_0.5_μm_thick_by_direct_absorption_percent": 21.1}, "structure": {"cell": {"a": 12.1, "b": 7.203, "c": 7.063, "beta": 123.39}, "sites": [["K", "4i", 0.364, 0, 0.6117], ["Ir", "2a", 0, 0, 0], ["Te", "2c", 0, 0, 0.5], ["Te", "4e", 0.25, 0.25, 0], ["O", "4i", 0.0813, 0, 0.3381], ["O", "4i", 0.3229, 0, 0.0631], ["O", "8j", 0.1213, 0.1992, 0.6825], ["O", "8j", 0.1328, 0.1969, 0.0937]], "relaxed_in": "r²SCAN", "starting_structure": "a guess, made by putting other elements into another crystal's structure, and relaxing or resizing it with learned potentials"}, "ground_state": {"method": "r²SCAN", "program": "dft", "energy_above_hull_meV_per_atom": 0, "magnetic_order": "antiferromagnetic"}, "notes_on_the_results": {"notes": ["Every transition is moved up by 1.23 eV, which makes the least direct gap 1.70 eV, as in HSE06. That is also its band gap.", "The transition across r²SCAN's least direct gap is forbidden or nearly so: its Kane energy 2|p|²/m is under 0.01 eV. No transition at that point up to 3.0 eV higher has a mean Kane energy of 1 eV.", "Some polarisation reaches 1 per μm at 1.92 eV, and at 2.40 eV all of them do, a spread of 0.47 eV. The first polarisation lies at 19° from a and the last nearly perpendicular to the ab plane, 67° apart.", "Up to 9 eV, the mean ε₂, smoothed by 0.1 eV, has peaks of 2.1 at 2.4 eV, 3.2 at 3.8 eV, 2.6 at 6.5 eV and 2.5 at 7.1 eV.", "Light of 589 nm lies above the direct gap, so the index there is the real part of a complex one, which we haven't tested and which can change fast with the wavelength. The mean index doesn't rise from 656 nm to 486, where it is 2.27 and 1.77, so it has no Abbe number.", "Sunlight (AM1.5G) offers 22.3 mA/cm² above the band gap of 1.70 eV, of which a film 500 nm thick on a mirror, with no reflection at its front, absorbs 16.4. With only the radiative loss of a perfect absorber with that gap, a film's efficiency would be 21.1%. That is as uncertain as the absorption near the edge.", "The shift exceeds the gap that it corrects, so the strength of the absorption near the edge is uncertain. Where that absorption is strong, the index is uncertain too, even at long wavelengths. In a magnet one shift for all transitions is crude, and those within an ion's own shell, which colour many such crystals, are missing. If p, d or f levels of Ir and Te form a band edge, spin–orbit coupling mixes them, which can brighten a weak or forbidden transition, though not one that parity forbids, and can shrink the spread between polarisations.", "HSE06 can hold up moments and open a false gap in a compound of a 4d or 5d metal that is really a metal, as many ruthenates and molybdates are.", "The remaining notes are on the crystal's structure and ground state.", "The crystal's relaxation began in space group R-3m with 18 atoms in the primitive cell, and didn't keep that symmetry.", "The ground state's band edges weren't searched for again with spin–orbit coupling, so its gap with that may be too wide.", "Without a U, the gap in r²SCAN of a compound with moments on an open d shell can be several times too narrow."]}, "run_times": {"this_property": ["HSE06 single point with band energies (36 atoms, 18 k-points, bands at 8 k-points, spin-polarised): 47 s on 32 vCPUs (Intel Xeon).", "r²SCAN single point with independent-particle optics (36 atoms, 90 k-points, 274 bands, k·p interpolation between the k-points, spin-polarised): 2.2 min on 16 vCPUs (Intel Xeon).", "r²SCAN single point with independent-particle optics (36 atoms, 90 k-points, 1 k-point for the optics, 52 empty bands, spin-polarised): 2.0 min on 16 vCPUs (Intel Xeon).", "Together these used 93 vCPU-minutes."]}}